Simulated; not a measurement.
{"material": "amorphous Fe₄₆B₃₁Co₁₃Hf₁₀", "nominal_atomic_percent": {"B": 31.0, "Co": 13.0, "Fe": 46.0, "Hf": 10.0}, "how_its_cells_were_made": "The learned potential PET-OMat-S 1.0 cooled 4 melts of about 100 atoms (starting temperature 3300 to 4000 K) at 91 to 110 K/ps, with its pressure corrected to DFT's, to 45% of their starting temperature, and then to 300 K in a few ps. VASP, in r²SCAN at one k-point, with collinear spin from a ferromagnetic start, then relaxed each glass's atoms and volume at 0 K. So fast a quench leaves more disorder than a real glass has, and the composition may really crystallise or unmix.", "cell": "Number 2 of 4. One cell's values scatter about the glass's.", "atoms_in_the_cell": {"B": 31, "Co": 13, "Fe": 46, "Hf": 10}, "structure": {"method": "A learned potential's quench, relaxed in r²SCAN by VASP.", "cubic_cell_side_angstrom": 10.182, "positions_angstrom": {"B": [[4.97, 8.94, 9.16], [7.73, 9.48, 7.68], [1.08, 8.01, 1.36], [5.59, 8.5, 4.77], [5.83, 10.11, 0.01], [7.68, 0.86, 4.13], [5.36, 4.84, 9.72], [2.41, 9.22, 1.42], [5.83, 1.14, 5.43], [4.76, 3.28, 8.82], [5.37, 0.55, 1.64], [4.15, 4.05, 5.54], [2.56, 7.3, 8.72], [3.87, 1.6, 1.33], [4.05, 8.93, 3.96], [9.2, 0.96, 3.06], [3.61, 6.72, 7.39], [6.53, 8.38, 3.27], [2.98, 2.09, 2.84], [3.69, 5.49, 4.67], [7.03, 3.32, 3.11], [9.12, 5.56, 8.23], [6.18, 6.37, 0.29], [7.8, 2.59, 0.3], [7.24, 5.73, 6.6], [8.95, 0.34, 1.42], [1.24, 1.25, 9.34], [3.41, 5.59, 2.98], [1.69, 3.16, 2.17], [10.1, 0.57, 0.06], [9.87, 4.96, 1.35]], "Co": [[5.76, 3.04, 6.25], [5.81, 0.07, 3.58], [7.38, 1.61, 2.08], [0.56, 4.38, 7.96], [7.17, 9.43, 1.54], [7.05, 9.68, 5.55], [8.89, 4.26, 9.88], [4.74, 6.93, 9.15], [9.61, 0.35, 4.93], [5.45, 5.73, 5.56], [8.75, 2.66, 4.08], [4.52, 9.81, 5.78], [3.41, 0.14, 2.7]], "Fe": [[2.78, 7.36, 0.47], [8.33, 4.06, 7.24], [3.13, 2.23, 9.53], [2.4, 5.19, 6.45], [2.48, 0.9, 7.65], [1.66, 5.96, 4.28], [3.65, 0.03, 10.12], [8.89, 8.36, 6.07], [9.68, 2.43, 1.56], [6.85, 3.18, 8.77], [9.56, 2.32, 8.79], [6.8, 6.66, 2.25], [3.42, 8.85, 7.75], [7.12, 5.77, 8.75], [1.05, 1.71, 3.56], [9.93, 6.85, 2.51], [1.8, 5.41, 1.74], [3.33, 3.03, 7.15], [1.78, 1.29, 1.16], [6.93, 8.39, 9.54], [1.06, 3.6, 0.19], [5.19, 4.93, 7.6], [2.72, 3.78, 3.97], [9.34, 8.68, 0.53], [1.46, 9.21, 9.76], [6.62, 4.25, 1.13], [0.58, 9.75, 2.46], [1.33, 7.42, 6.97], [8.32, 6.42, 0.6], [3.37, 7.5, 5.46], [0.31, 4.21, 3.28], [5.59, 2.04, 0.22], [8.55, 8.92, 3.37], [8.3, 4.95, 2.84], [0.47, 8.01, 4.53], [3.82, 1.86, 5.0], [4.89, 6.96, 3.65], [8.74, 7.62, 8.27], [2.48, 7.85, 2.99], [5.37, 4.6, 3.38], [5.16, 2.32, 2.87], [3.64, 3.66, 1.45], [7.87, 0.61, 9.55], [4.44, 5.8, 1.26], [7.3, 4.27, 4.99], [7.32, 6.99, 4.65]], "Hf": [[5.98, 7.81, 7.1], [4.85, 8.37, 1.43], [9.64, 5.69, 5.66], [0.0, 9.98, 7.73], [0.51, 6.48, 9.72], [2.98, 4.94, 9.16], [5.32, 0.88, 7.92], [8.0, 1.6, 6.58], [0.8, 2.65, 6.0], [2.0, 9.92, 5.17]]}}, "density": {"method": "The volume that VASP's r²SCAN gave after the learned potential's quench.", "known_error": "Against 31 measured amorphous metals it was 3% high on average, and its root-mean-square error in a change was 9%.", "g_per_cm3": 8.58}}